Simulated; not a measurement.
{"formula": "K3PbCd2F9", "space_group": "P-3m1", "property": "effective masses", "method": {"name": "r²SCAN without spin–orbit coupling or phonons, as the bare bands' conductivity masses, averaged over each edge's carriers at 300 K", "program": "The DFT code and BoltzTraP2 26.3.1", "known_error": "In our tests against HSE06 with spin–orbit coupling, r²SCAN's mean masses were 8% off for the electrons of 12 semiconductors and 13% off for the holes of nine, which were mostly too light."}, "notes": ["A carrier's mass is the harmonic mean over directions.", "The distance to the next band is the least at one k-point, among the states within 0.1 eV of the edge.", "Spin–orbit coupling on its heavy atoms can change the masses markedly.", "The remaining notes are on the crystal's structure and ground state.", "Without spin–orbit coupling, the gap in r²SCAN of a halide of Tl or Pb is typically about 10% too narrow.", "With spin–orbit coupling a gap in r²SCAN is usually too narrow, so it needn't be nearer the real one than the gap without."], "values": {"electron_mass_mₑ": 0.54, "electron_masses_by_direction_mₑ": {"in the ab plane": 0.53, "along c": 0.55}, "electron_density_of_states_mass_mₑ": 0.52, "effective_density_of_conduction_states_at_300_K_per_cm3": 9.5e+18, "conduction_bottom_at": "A", "distance_to_the_next_conduction_band_eV": 1.44, "hole_mass_mₑ": 1.3, "hole_masses_by_direction_mₑ": {"in the ab plane": 1.4, "along c": 1.2}, "hole_density_of_states_mass_mₑ": 2.0, "effective_density_of_valence_states_at_300_K_per_cm3": 7.2e+19, "valence_top_at": "H", "distance_to_the_next_valence_band_eV": 1.54}, "structure": {"cell": {"a": 6.235, "c": 8.236}, "sites": [["K", "1a", 0, 0, 0], ["K", "2d", "1/3", "2/3", 0.2591], ["Pb", "1b", 0, 0, 0.5], ["Cd", "2d", "1/3", "2/3", 0.8384], ["F", "3e", 0.5, 0, 0], ["F", "6i", 0.1624, 0.8376, 0.6987]], "relaxed_in": "r²SCAN", "starting_structure": "a calculated one from the Alexandria database"}, "ground_state": {"method": "r²SCAN", "program": "dft", "energy_above_hull_meV_per_atom": 53, "magnetic_order": "none"}, "run_times": {"this_property": ["r²SCAN single point with band energies (15 atoms, 36 k-points, bands at 31 k-points): 16 s on 4 vCPUs (Intel Xeon).", "r²SCAN single point with band energies, 4 runs (15 atoms, 36 k-points): from 6 s (bands at 64 k-points) to 14 s (bands at 320 k-points) on 16 vCPUs, summing to 44 s.", "BoltzTraP2, band interpolation and Boltzmann transport (15 atoms, 2 bands, 218 irreducible k-points): 4 s on 4 vCPUs (AMD EPYC).", "Together these used 13 vCPU-minutes."]}}